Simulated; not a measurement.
{"formula": "Rb3U4O12", "space_group": "R-3m", "property": "relaxed structure and formation energy", "method": {"name": "r²SCAN+U (U = 1 eV on uranium)", "program": "dft", "known_error": "On oxides and halides of Ce and uranium in our tests, it missed measured formation enthalpies by 0.04 eV per atom on average."}, "notes": ["A learned potential took the relaxation's first steps, and DFT finished it. No distortion of lower symmetry was looked for, except any that an order of spins or orbitals brings, so the crystal may be unstable against one.", "The values with spin–orbit coupling rest on a further run, with no atom moved and the spins started along c. All the others leave it out.", "The hull is built from a list of measured and predicted phases of these elements, in the same method. Most of those were relaxed by a learned potential and then loosely by DFT, which in a few left the potential's cell as it was.", "The energies of the metals with a U, and of O₂, F₂ and Cl₂, each have a shift that is fitted to measured formation enthalpies.", "A label such as U1 counts that element's sites, in the structure's order.", "The formation energy is relative to bcc Rb, uranium's fitted energy and O₂'s fitted energy.", "The moments on uranium are the spins alone, without the orbital moment, which opposes the spin and is usually as large or larger. The real moments on uranium, and their order, may be quite different, or they may vanish.", "Uranium has no stable isotope, so this crystal is radioactive.", "Its gap is called direct or indirect in the zone of the magnetic cell, which is twice as large as the crystal's primitive cell and folds its bands.", "The formation energy isn't corrected for spin–orbit coupling.", "In our tests on UO₂, CeO₂ and CeF₃, the gap in r²SCAN+U was about 1 to 3 eV too narrow (against the measured gaps in Chen and Kaltsoyannis, J. Phys. Chem. C 126, 11426, 2022; Lukens et al., Chemical Science, 2023; and Itoh et al., Journal of Luminescence, 2009).", "With spin–orbit coupling a gap in r²SCAN+U is usually too narrow, so it needn't be nearer the real one than the gap without.", "r²SCAN+U can choose the wrong magnetic order, or give one to a crystal that really has none.", "With a U, an order of the f orbitals can distort a crystal far more than it really does."], "caution": "Some of these results are doubtful; see the notes after them.", "structure": {"cell": {"a": 12.139, "c": 7.452}, "sites": [["Rb", "9d", 0.5, 0, 0.5], ["U", "3a", 0, 0, 0], ["U", "9e", 0.5, 0, 0], ["O", "18g", 0.2543, 0, 0.5], ["O", "18h", 0.0824, 0.9176, 0.1572]], "relaxed_in": "r²SCAN+U (U = 1 eV on uranium)", "before_relaxation": {"source": "a calculated one from the Alexandria database", "space_group": "Im-3m", "cell": {"a": 8.628}, "sites": [["Rb", "6b", 0, 0.5, 0.5], ["U", "8c", 0.25, 0.25, 0.25], ["O", "24h", 0, 0.2537, 0.2537]]}}, "values": {"formation_energy_eV_per_atom": -3.15, "energy_above_hull_meV_per_atom": 24, "band_gap_eV": 1.52, "gap_is_direct": true, "least_direct_gap_eV": 1.52, "density_g_per_cm3": 7.34, "volume_Å3_per_atom": 16.68, "magnetic_order": "antiferromagnetic", "kind_of_order_is_decided_in_this_method": true, "net_moment_μB_per_formula_unit": 0.0, "band_gap_with_spin_orbit_eV": 1.24, "dimensions_of_bonding": 3, "is_polar": false, "nearest_neighbours_Å": {"U–O": 2.09, "Rb–O": 2.98}, "neighbours": {"Rb": "12 O (2 at 2.98, 2 at 2.99 and 8 at 3.04 Å) [RbO₁₂ cuboctahedron]", "U1": "6 O at 2.09 Å [UO₆ octahedron]", "U2": "6 O (4 at 2.15 and 2 at 2.20 Å) [UO₆ octahedron]", "O1": "2 U at 2.15 Å (177° apart) and 3 Rb (1 at 2.98 and 2 at 3.04 Å)", "O2": "2 U at 2.09 and 2.20 Å (178° apart) and 3 Rb (1 at 2.99 and 2 at 3.04 Å)"}, "shortest_distances_of_other_pairs_Å": {"Rb–U": 3.72}, "lowest_mixture_of_other_formulas": [{"formula": "RbUO3", "space_group": "Pm-3m", "share_of_atoms": 0.526, "formation_energy_eV_per_atom": -3.158, "structure_is_from": "the Materials Project"}, {"formula": "Rb2U2O7", "space_group": "Imma", "share_of_atoms": 0.289, "formation_energy_eV_per_atom": -3.013, "structure_is_by_analogy": true}, {"formula": "U2O5", "space_group": "C2/c", "share_of_atoms": 0.184, "formation_energy_eV_per_atom": -3.477, "structure_is_by_analogy": true}], "energy_above_that_mixture_meV_per_atom": 24}, "notes_on_the_results": {"notes": ["The crystal's relaxation began in space group Im-3m with 19 atoms in the primitive cell, and didn't keep that symmetry.", "Through its 6 O, each U shares corners with 6 U (U–O–U 177 to 178°). That count leaves out Rb.", "The Rb₂U₂O₇ in the mixture lies 8 meV per atom below a measured form, which is in space group P2_1/c (COD 1529012).", "No other structure of this formula was found to lie lower.", "Occupations of the f shells' natural orbitals, out of 1 for each spin, with U = 1 eV on uranium: U2, majority 1.00, 0.24 × 2, 0.19, 0.09, 0.08, 0.07 and minority 0.17 × 2, 0.15, 0.08 × 2, 0.07, 0.00; U1, majority 0.29, 0.28 × 2, 0.14 × 3, 0.00 and minority 0.27 × 3, 0.14 × 3, 0.00. These 5f orbitals are found without spin–orbit coupling, which would mix them, so the real states are combinations of them.", "The electrons with a U may settle in several states, and this is the lowest that a search found in this cell. The orbitals with a U have less symmetry than the starting structure, and the atoms were free to follow.", "Its band edges weren't searched for again with spin–orbit coupling, so its gap with that may be too wide."]}, "run_times": {"relaxation_and_ground_state": ["The learned potential PET-OMat, first guess at the structure, which DFT may not use (19 atoms): 8 s on 4 vCPUs (AMD EPYC).", "r²SCAN+U single point, 9 runs: from 20 s (19 atoms, 3×3×3 k-mesh, spin-polarised, light settings) to 2.1 min (38 atoms, 16 k-points, spin-polarised, light settings) on 4 vCPUs, summing to 7.9 min.", "r²SCAN+U single point, 8 runs: from 20 s (19 atoms, 5×5×5 k-mesh, spin-polarised) to 50 s (38 atoms, 16 k-points, spin-polarised, light settings) on 16 vCPUs (AMD EPYC), summing to 3.7 min.", "r²SCAN+U search for the lowest filling of the orbitals, 3 runs (spin-polarised, light settings): from 35 s (38 atoms, 4 k-points) to 3.6 min (19 atoms, 2×2×2 k-mesh) on 4 vCPUs, summing to 7.6 min.", "r²SCAN+U relaxation, 2 runs (19 atoms, 4×4×4 k-mesh, spin-polarised, 6 steps): 63 to 85 s each on 16 vCPUs (AMD EPYC).", "r²SCAN+U single point with band energies, 3 runs (38 atoms, spin-polarised): from 49 s (54 k-points, bands at 21 k-points) to 2.0 min (54 k-points, bands at 28 k-points) on 16 vCPUs, summing to 3.7 min.", "r²SCAN+U+SOC single point with band energies (38 atoms, 3×3×3 k-mesh, bands at 10 k-points): 7.0 min on 16 vCPUs (AMD EPYC).", "Together these used 5.5 vCPU-hours."]}}